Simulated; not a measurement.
{"formula": "Zr2Co2Sn", "space_group": "Cmmm", "property": "orbital make-up of the electronic states", "method": {"name": "r²SCAN, with Löwdin's projections of the states", "program": "our DFT code", "known_error": "In our tests on 61 crystals, our DFT code and VASP agreed within 0.05 eV on a centre and 1 point on a share nine times in ten, but another choice of orbitals often changes a share by 10 to 60% of itself, and typically moves a centre by 0.1 eV, or by 0.3 for an early metal's d and 0.7 for a metal's p."}, "notes": ["Our DFT code projects the states on free atoms' orbitals, made orthogonal by Löwdin's method, and our own script averages over energy, so counts and shares are approximate.", "A shell's centre is the mean energy of the middle 80% of its filled states, over all its element's atoms, and its marks are the means around their 10% and 90% points. Its count includes its share of the bonds, so a formally empty shell has one too.", "Energies are from the Fermi level, and states are counted down to −12 eV, or −17 for Zr 4d, Sn 5s and Sn 5p. A shell may have gaps between its marks, so its centre is a mean and needn't be a level. Weight in a distant band can pull a mark far out, and the centre too.", "Densities of states are of both spins, and are converged to about 5%, except beside narrow peaks and in dips. Those at the Fermi level are averaged over about 0.1 eV, so beside a steep edge they take in its tail.", "The rest of the states lies in shells that aren't named, such as most elements' outer s, or in no orbital, as between the atoms. Most metals' empty p shells aren't projected on, so their neighbours' counts and shares take in part of that weight.", "These states are calculated without spin–orbit coupling, which would split Sn 5p.", "The remaining notes are on the crystal's structure and ground state.", "r²SCAN puts the magnetic metals Cr, Fe and Co too low in energy beside many of their compounds, so one that has been made can seem unstable, most of all where that element is among its competing phases.", "A non-collinear magnetic order, of which none was calculated, may be lower.", "r²SCAN can give a metal moments that are too large, or that the real one lacks, and can choose the wrong order."], "caution": "The crystal's structure or ground state is in some doubt; see the notes after the results.", "values": {"filled_shells": {"Zr 4d": {"electrons_per_atom": 3.2, "centre_eV": -2.28, "lower_mark_eV": -4.7, "upper_mark_eV": -0.4}, "Co 3d": {"electrons_per_atom": 7.8, "centre_eV": -2.27, "lower_mark_eV": -3.7, "upper_mark_eV": -0.9}, "Sn 5s": {"electrons_per_atom": 1.4, "centre_eV": -7.94, "lower_mark_eV": -9.5, "upper_mark_eV": -3.7}, "Sn 5p": {"electrons_per_atom": 3.0, "centre_eV": -3.0, "lower_mark_eV": -5.6, "upper_mark_eV": -0.8}}, "states_at_the_fermi_level_per_eV_per_atom": 0.65, "mean_states_per_eV_per_atom_in_ranges_from_the_fermi_level": {"−1.5 to 0 eV": 1.0, "−0.3 to 0 eV": 0.59, "0 to 0.3 eV": 0.53, "0 to 1.5 eV": 0.75}, "shares_at_the_fermi_level_percent": {"Zr 4d": 52, "Co 3d": 25, "Sn 5p": 8, "Sn 5s": 1, "the rest": 12}, "states_at_the_fermi_level_per_eV_per_atom_of_its_element": {"Zr 4d": 0.85, "Co 3d": 0.41, "Sn 5s": 0.048, "Sn 5p": 0.27}}, "structure": {"cell": {"a": 4.014, "b": 13.277, "c": 3.32}, "sites": [["Zr", "4i", 0, 0.1394, 0], ["Co", "4j", 0, 0.3011, 0.5], ["Sn", "2c", 0.5, 0, 0.5]], "relaxed_in": "r²SCAN", "starting_structure": "a calculated one from the Alexandria database"}, "ground_state": {"method": "r²SCAN", "program": "our DFT code", "energy_above_hull_meV_per_atom": 48, "magnetic_order": "antiferromagnetic"}, "notes_on_the_results": {"notes": ["Within 1.5 eV of the Fermi level the density of states, per eV and atom and averaged over about 0.1 eV, is highest (1.55) at −1.45 eV. Within 1.5 eV of the Fermi level it is lowest (0.47) at +0.25 eV.", "The remaining notes are on the crystal's structure and ground state.", "Another structure of this formula, one built by analogy in space group P4/mbm, lies 28 meV per atom below the crystal.", "In its magnetic order, a distortion strains the crystal by up to 0.6% and shifts atoms by up to 0.03 Å, which is averaged out in the structure that is given."]}, "run_times": {"this_property": ["Our DFT code, r²SCAN single point with density of states (10 atoms, 330 k-points, 1,800-point k-mesh for the density of states, spin-polarised): 73 s on 16 vCPUs (AMD EPYC)."]}}